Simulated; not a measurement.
{"title": "Selective deposition: H₂ [hydrogen] on what RuCp₂ [bis(cyclopentadienyl)ruthenium] leaves on amorphous WO₃ with 4.1 OH per nm² (a model of tungsten's native oxide)", "notation": "A star marks what is bound to the surface. Cp is cyclopentadienyl. Where an atom is called the face's, it may be the fragment's.", "series": [{"series": "Selective deposition: H₂ [hydrogen] on what RuCp₂ [bis(cyclopentadienyl)ruthenium] leaves on each surface", "what_changes": "the surface"}, {"series": "Selective deposition: H₂ [hydrogen] on what each precursor leaves on amorphous WO₃ with 4.1 OH per nm² (a model of tungsten's native oxide)", "what_changes": "the precursor"}, {"series": "Selective deposition: each co-reactant on what RuCp₂ [bis(cyclopentadienyl)ruthenium] leaves on amorphous WO₃ with 4.1 OH per nm² (a model of tungsten's native oxide)", "what_changes": "the co-reactant"}], "method": {"slab": "The slab is a free film of fixed area, which a learned potential quenched from the melt, gave three split water molecules on top, and annealed. r²SCAN+rVV10 then relaxed it, and found no lower form in three anneals of 2 ps from 700 K. Its lower part is held, and its back is bare. It carries the product of the fastest first reaction that was found, O–H* + RuCp₂ → O–Ru(C₅H₅)* + CpH. For this record DFT relaxed all but the 41 held atoms of the slab's 115 (RuW₂₄C₅H₁₀O₇₅), in a periodic cell of 13.00 by 13.00 Å at 120° (1.46 nm²) that is 27.5 Å high.", "dft": "Plane-wave PAW DFT, with a cutoff of 540 eV (around which the plane waves fade out), the Γ point alone, Gaussian smearing of 0.01 eV and a dipole correction. Each gas is one molecule in a box, at the same cutoff. Structures were converged on r²SCAN+rVV10's own forces, to 0.03 eV/Å unless a doubt says otherwise, by our optimiser, in which a learned potential only chooses the next point. Each energy is then a single point with a search for lower electronic states, magnetic ones included. The values in HSE06-D3(BJ), optB88-vdW and rev-vdW-DF2 are such single points on r²SCAN+rVV10's structures, and not those methods' own minima or saddles. ωB97M-V was run only where r²SCAN+rVV10 gives the slab a gap of over 1.2 eV in all the states concerned.", "search_for_poses": "The bound state is the lowest unreacted one that the searches for reactions met, so only places near the reacting sites were tried.", "search_for_reactions": "The sorts of reaction were chosen by rule, from the molecule's groups and the face's sites. Each was searched with the potential PET-MAD (PET-MAD-S 1.6, learned from r²SCAN without spin), with D3(BJ) added, from many docked starts at a few sites of each kind, by climbing from half-made bonds and by driving them. A second search with a learned potential proposed further paths. DFT followed the likeliest paths of the likeliest sorts, going by their tops and by how firmly their products are held. A product is its own path's, and a lower one may lie at another site. A saddle has a negative curvature in DFT, and was followed down on both sides. No barrier was searched for between the gas, the bound state and a path's own start. A lower path, or another reaction altogether, may exist.", "warnings": "The optimiser's points go through the program's interface for dynamics, which can warn of a trajectory's energy whenever the search jumps to an unrelated structure. A real change of electronic state at a given structure shows against its single point, and is then listed as a doubt.", "states": "All of these are r²SCAN+rVV10's, unless a key names another method. An atom's number is its place in the cell, and a bonded neighbour is any atom within about 1.3 times the sum of the covalent radii, which at a saddle can be a mere contact. Energies count from the surface before the step, with any arriving gas far away. An imaginary wavenumber is from DFT's curvature along a direction that the optimiser's model gave, so its size is a lower limit. Atoms' moments are Hirshfeld's. A slab's gap and edges are those of the whole thin slab at its k-points, surface states and underside included, so they aren't the material's own. Where a molecule has no bound empty level, its LUMO is a state of its box. The dipole is the whole cell's, and is positive where its positive end is on top. Positions are those of the molecule and the atoms that hold it, with the vacuum along +z."}, "known_errors": ["This method's transition states missed our check against measurements: r²SCAN+rVV10 put 18 of 19, mostly of small molecules on silicon and metals, lower against the gas than experiments do, and was off by 0.38 eV on average (76% of their mean size, or 3.7 decades in a rate at 250 °C), and rev-vdW-DF2 by 0.30 eV (59%). A second check judged r²SCAN+rVV10's mean errors by pass marks that we fixed beforehand. Its measurements are mostly of small molecules, and its desorptions mostly of weakly bound ones, near 200 K. The 55 free-energy barriers to desorption from metals were 22% off, mostly too high, which passes, but is no better than guessing one value for all (rev-vdW-DF2 was 30% off, mostly too low, and misses). Without Au and Ag r²SCAN+rVV10's error is 32%, which would miss. The 31 on bare oxides and graphite were 18% off, which passes (rev-vdW-DF2 was 29% off, and misses). The 20 prefactors of desorption were 1.5 decades off, mostly too high, which only just passes, but is no better than guessing one value for all. The 16 free-energy barriers to a first reaction on metals were 26% off, mostly too low, which misses (rev-vdW-DF2 was 26% off, mostly too low, and misses). The 14 free-energy barriers to a layer's decomposition on metals were 51% off, mostly too high, which misses, and is no better than guessing one value for all (rev-vdW-DF2 was 50% off, and misses). The worst was four times too high, in a perfect layer that left its fragments no free site, and 3 more layers gave no value. The 10 chances that a precursor reacts at a collision were 4.2 decades off, too high in 8, which misses, and is no better than guessing one value for all (rev-vdW-DF2 was 4.0 decades off, too high in 8, and misses). About half of those references are our estimates from the dose that saturates a face, whereas the calculation is for its best site. The 12 chances that H₂ or CH₄ reacts at a collision with a metal were 1.6 decades off, too high in 12, which passes (rev-vdW-DF2 was 1.0 decades off, too high in 10, and passes). The 43 full layers' densities were 27% off, which misses. On metals the outcome was right for 42 of 43 molecules that react on heating, and 18 of 27 that leave whole, which misses. Another 5 of its slowest cases hadn't ended. No rate was checked for a precursor of Mo, Ru or Hf, on a native oxide, or for any precursor on a layer.", "In r²SCAN+rVV10, 39 bound states moved by 0.02 eV on average (1% of the binding), and by 0.2 eV at most. The tops of 34 fastest reactions moved by 0.11 eV (11% of the barrier): four were lower by 0.1 to 0.5 eV, and three were higher, the worst by 0.8 and 1.2 eV. Once a slower reaction's top fell by 0.5 eV, which made it the fastest. Both searches share their potentials and their rules for sites, so they can miss the same path.", "Outside the rates, energies are electronic ones, extrapolated to no smearing, with no zero-point, thermal or entropy terms and no spin–orbit coupling. They hold for this slab and coverage, and the slab's size wasn't varied for this case.", "The face is one ideal slab, without steps, defects or impurities other than any that its description names, and it carries one such molecule in each cell.", "These are calculated steps on ideal slabs, and no forecast of whether or where a film grows, even where the methods agree. A rule that we built on such steps called 22 of 50 published cases of selective deposition rightly (44%), where always saying “no selectivity” gets 25."], "doubts": ["This is one patch of 1.5 nm² of one glass, whose sites differ from each other and from other patches'. All of its W is W(VI), where a real native oxide has lower oxides and the metal beneath it, which can take or give electrons.", "The fragment is taken as given. By r²SCAN+rVV10 at 250 °C and 10 Pa it forms at 10^-1.5 s⁻¹ for each site. That first reaction has doubts of its own.", "Some of these results are doubtful; see the notes after them."], "binding": {"value": {"quantity": "adsorption energy, which is negative where it binds. With its sign turned it's the barrier to desorption, if none lies in the way of adsorption", "eV": {"r²SCAN+rVV10": -0.08, "HSE06-D3(BJ)": -0.1, "optB88-vdW": -0.11, "rev-vdW-DF2": -0.08}, "agreement": "The slab's 4 methods with dispersion agree on the sign, and span 0.03 eV, about a value near zero."}, "held_by": "no bond or hydrogen bond, going by distances", "shortest_distances_Å": {"its H to the face's O": 2.64}, "states": {"the surface alone": {"bonded_neighbours_Å": {"O14": "W17 1.85, W41 1.95", "O52": "W45 1.70"}, "bader_charges_e": {"O14": -1.1, "O52": -0.84}, "gap_eV": {"r²SCAN+rVV10": 0.79, "HSE06-D3(BJ)": 1.51}, "band_edges_from_the_vacuum_eV": {"r²SCAN+rVV10": {"highest_filled": -5.48, "lowest_empty": -4.69}, "HSE06-D3(BJ)": {"highest_filled": -6.09, "lowest_empty": -4.58}}, "dipole_e_Å": 0.89}, "the free molecule": {"bonded_neighbours_Å": {"H116": "H117 0.74", "H117": "H116 0.74"}, "bader_charges_e": {"H116": 0.0, "H117": 0.0}, "homo_lumo_gap_eV": {"r²SCAN+rVV10": 10.91, "HSE06-D3(BJ)": 11.49}}, "the bound molecule": {"bonded_neighbours_Å": {"O14": "W17 1.85, W41 1.95", "O52": "W45 1.70", "H116": "H117 0.74", "H117": "H116 0.74"}, "bader_charges_e": {"O14": -1.1, "O52": -0.85, "H116": -0.03, "H117": 0.03, "sum over the atoms from the gas": 0.0}, "gap_eV": {"r²SCAN+rVV10": 0.78, "HSE06-D3(BJ)": 1.5}, "dipole_e_Å": 0.88}}, "vibrations": {"method": "r²SCAN+rVV10, harmonic, with imaginary wavenumbers written as negative", "moving_atoms": "H2", "zero_point_energy_less_the_reactants_eV": 0.04, "wavenumbers_per_cm": [4384, 207, 163, 139, 116, -52]}, "positions_Å": "O14 3.96 10.52 15.36; W17 5.31 11.74 15.65; W41 2.41 9.85 14.38; W45 6.00 5.56 15.45; O52 6.03 7.06 16.25; H116 3.91 8.99 18.04; H117 4.36 8.51 17.69"}, "notes_on_the_binding": ["HSE06-D3(BJ)'s values are less sure, since the program warned of the surface alone and the bound molecule (dispersion reference change)."], "reactions": [{"sort": "transfer of its hydrogen to the fragment's C₅H₅", "equation": "Ru(C₅H₅)* + H₂ → RuH* + CpH", "reacting_bonds": {"where_the_path's_search_began": "at the grafted Ru, with the molecule's hydrogen going straight to the C₅H₅", "bonds_to_form": ["H117–C106", "Ru105–H116"], "bonds_to_break": ["H116–H117"], "bonds_free_to_break_or_stay": ["Ru105–C106", "Ru105–C107", "Ru105–C108", "Ru105–C109", "Ru105–C110"]}, "outcome": "Two saddles were found on the path. The product has a lower form, which DFT relaxed from another start, and the way to it wasn't calculated.", "values": [{"quantity": "barrier, from the bound molecule to the highest saddle", "eV": {"r²SCAN+rVV10": 1.09, "HSE06-D3(BJ)": 1.19, "optB88-vdW": 1.11, "rev-vdW-DF2": 1.1}, "agreement": "The slab's 4 methods with dispersion span 0.10 eV, or 9% of r²SCAN+rVV10's value."}, {"quantity": "energy of the highest saddle, from the reactants apart", "eV": {"r²SCAN+rVV10": 1.01, "HSE06-D3(BJ)": 1.08, "optB88-vdW": 1.0, "rev-vdW-DF2": 1.02}, "agreement": "The slab's 4 methods with dispersion agree on the sign, and span 0.08 eV, or 8% of r²SCAN+rVV10's value."}, {"quantity": "reaction energy with all the products on the surface, from the reactants apart", "eV": {"r²SCAN+rVV10": 0.07, "HSE06-D3(BJ)": 0.1, "optB88-vdW": 0.15, "rev-vdW-DF2": 0.14}, "agreement": "The slab's 4 methods with dispersion agree on the sign, and span 0.08 eV, about a value near zero."}, {"quantity": "reaction energy with the by-product in the gas, from the reactants apart", "eV": {"r²SCAN+rVV10": 3.52, "HSE06-D3(BJ)": 3.4, "optB88-vdW": 3.39, "rev-vdW-DF2": 3.41}, "agreement": "The slab's 4 methods with dispersion agree on the sign, and span 0.13 eV, or 4% of r²SCAN+rVV10's value."}, {"quantity": "the same, with the product in its settled form", "eV": {"r²SCAN+rVV10": 2.58, "HSE06-D3(BJ)": 2.8, "optB88-vdW": 2.55, "rev-vdW-DF2": 2.48}, "agreement": "The slab's 4 methods with dispersion agree on the sign, and span 0.32 eV, or 12% of r²SCAN+rVV10's value."}, {"quantity": "desorption energy of the by-product, which includes the surface's relaxation afterwards, with no barrier searched for", "eV": {"r²SCAN+rVV10": 3.45, "HSE06-D3(BJ)": 3.29, "optB88-vdW": 3.24, "rev-vdW-DF2": 3.26}, "agreement": "The slab's 4 methods with dispersion agree on the sign, and span 0.21 eV, or 6% of r²SCAN+rVV10's value."}], "notes": ["Where two minima follow each other on the path, the saddle between them wasn't located. They can differ in conformation or in bonding.", "HSE06-D3(BJ)'s values are less sure, since the program warned of the surface before the step, the path's start, saddle 1, saddle 2, the path's end, the surface after the step and the settled product (dispersion reference change, unconfirmed state)."], "states": [{"state": "the path's start", "is": "a minimum", "energy_eV": -0.08, "lengths_Å": {"H117–C106": 4.03, "Ru105–H116": 3.75, "H116–H117": 0.74, "Ru105–C106": 2.11, "Ru105–C107": 2.14, "Ru105–C108": 2.14, "Ru105–C109": 2.15, "Ru105–C110": 2.12}, "bonded_neighbours_Å": {"Ru105": "O78 2.02, O54 2.05, O4 2.26, C106 2.11, C110 2.12, C108 2.14, C107 2.14, C109 2.15", "C106": "H111 1.08, C110 1.43, C107 1.44, Ru105 2.11", "C107": "H112 1.08, C108 1.44, C106 1.44, Ru105 2.14", "C108": "H113 1.08, C109 1.42, C107 1.44, Ru105 2.14", "C109": "H114 1.08, C108 1.42, C110 1.44, Ru105 2.15", "C110": "H115 1.08, C106 1.43, C109 1.44, Ru105 2.12", "H116": "H117 0.74", "H117": "H116 0.74"}, "bader_charges_e": {"Ru105": 1.06, "C106": -0.08, "C107": -0.14, "C108": -0.07, "C109": -0.09, "C110": -0.09, "H116": -0.03, "H117": 0.03, "sum over the atoms from the gas": 0.0}, "gap_eV": {"r²SCAN+rVV10": 0.78, "HSE06-D3(BJ)": 1.5}, "dipole_e_Å": 0.88}, {"state": "saddle 1", "is": "a saddle", "energy_eV": 0.35, "lengths_Å": {"H117–C106": 3.8, "Ru105–H116": 2.53, "H116–H117": 0.75, "Ru105–C106": 2.14, "Ru105–C107": 2.14, "Ru105–C108": 2.1, "Ru105–C109": 2.13, "Ru105–C110": 2.11}, "angles_deg": {"H116–H117–C106": 51, "Ru105–C106–H117": 48, "H117–H116–Ru105": 107, "C106–Ru105–H116": 92, "C107–Ru105–H116": 131, "C108–Ru105–H116": 145, "C109–Ru105–H116": 107, "C110–Ru105–H116": 80}, "imaginary_wavenumber_per_cm": 101, "bonded_neighbours_Å": {"Ru105": "O78 2.01, O54 2.02, C108 2.10, C110 2.11, C109 2.13, C107 2.14, C106 2.14", "C106": "H111 1.08, C107 1.42, C110 1.44, Ru105 2.14", "C107": "H112 1.08, C106 1.42, C108 1.44, Ru105 2.14", "C108": "H113 1.08, C109 1.43, C107 1.44, Ru105 2.10", "C109": "H114 1.08, C110 1.42, C108 1.43, Ru105 2.13", "C110": "H115 1.08, C109 1.42, C106 1.44, Ru105 2.11", "H116": "H117 0.75", "H117": "H116 0.75"}, "bader_charges_e": {"Ru105": 0.99, "C106": -0.1, "C107": -0.1, "C108": -0.07, "C109": -0.09, "C110": -0.1, "H116": -0.04, "H117": 0.05}, "gap_eV": {"r²SCAN+rVV10": 0.91, "HSE06-D3(BJ)": 1.69}, "dipole_e_Å": 1.02, "other_bonds_since_the_reactants": "O4–Ru105 parted"}, {"state": "intermediate 1", "is": "a minimum", "energy_eV": -0.01, "lengths_Å": {"H117–C106": 2.76, "Ru105–H116": 1.8, "H116–H117": 0.83, "Ru105–C106": 2.16, "Ru105–C107": 2.16, "Ru105–C108": 2.16, "Ru105–C109": 2.15, "Ru105–C110": 2.17}, "other_bonds_since_the_reactants": "Ru105–H117 formed, and O4–Ru105 parted"}, {"state": "intermediate 2", "is": "a minimum", "energy_eV": -0.01, "lengths_Å": {"H117–C106": 3.19, "Ru105–H116": 1.8, "H116–H117": 0.84, "Ru105–C106": 2.15, "Ru105–C107": 2.16, "Ru105–C108": 2.16, "Ru105–C109": 2.17, "Ru105–C110": 2.15}, "other_bonds_since_the_reactants": "Ru105–H117 formed, and O4–Ru105 parted"}, {"state": "saddle 2", "is": "a saddle", "energy_eV": 1.01, "lengths_Å": {"H117–C106": 1.11, "Ru105–H116": 1.55, "H116–H117": 2.57, "Ru105–C106": 2.45, "Ru105–C107": 2.48, "Ru105–C108": 2.47, "Ru105–C109": 2.16, "Ru105–C110": 2.09}, "angles_deg": {"H116–H117–C106": 97, "Ru105–C106–H117": 78, "H117–H116–Ru105": 69, "C106–Ru105–H116": 91, "C107–Ru105–H116": 126, "C108–Ru105–H116": 140, "C109–Ru105–H116": 110, "C110–Ru105–H116": 79}, "imaginary_wavenumber_per_cm": 141, "bonded_neighbours_Å": {"Ru105": "H116 1.55, O78 1.90, O54 2.02, C110 2.09, C109 2.16, C106 2.45, C108 2.47, C107 2.48", "C106": "H111 1.10, H117 1.11, C110 1.51, C107 1.52, Ru105 2.45", "C107": "H112 1.08, C108 1.37, C106 1.52, Ru105 2.48", "C108": "H113 1.08, C107 1.37, C109 1.45, Ru105 2.47", "C109": "H114 1.08, C110 1.42, C108 1.45, Ru105 2.16", "C110": "H115 1.08, C109 1.42, C106 1.51, Ru105 2.09", "H116": "Ru105 1.55", "H117": "C106 1.11"}, "bader_charges_e": {"Ru105": 1.04, "C106": -0.03, "C107": -0.15, "C108": -0.01, "C109": -0.09, "C110": -0.1, "H116": -0.07, "H117": 0.03}, "gap_eV": {"r²SCAN+rVV10": 0.81, "HSE06-D3(BJ)": 1.44}, "dipole_e_Å": 1.2, "other_bonds_since_the_reactants": "O4–Ru105 parted"}, {"state": "the path's end", "is": "a minimum", "energy_eV": 0.07, "lengths_Å": {"H117–C106": 1.09, "Ru105–H116": 1.55, "H116–H117": 2.13, "Ru105–C106": 2.75, "Ru105–C107": 2.23, "Ru105–C108": 2.14, "Ru105–C109": 2.11, "Ru105–C110": 2.19}, "bonded_neighbours_Å": {"Ru105": "H116 1.55, O78 2.01, O54 2.03, C109 2.11, C108 2.14, C110 2.19, C107 2.23", "C106": "H117 1.09, H111 1.10, C110 1.52, C107 1.52", "C107": "H112 1.08, C108 1.41, C106 1.52, Ru105 2.23", "C108": "H113 1.08, C107 1.41, C109 1.45, Ru105 2.14", "C109": "H114 1.08, C110 1.41, C108 1.45, Ru105 2.11", "C110": "H115 1.08, C109 1.41, C106 1.52, Ru105 2.19", "H116": "Ru105 1.55", "H117": "C106 1.09"}, "bader_charges_e": {"Ru105": 1.01, "C106": 0.09, "C107": -0.1, "C108": -0.13, "C109": -0.1, "C110": -0.08, "H116": -0.08, "H117": 0.01}, "gap_eV": {"r²SCAN+rVV10": 0.74, "HSE06-D3(BJ)": 1.55}, "dipole_e_Å": 0.85}, {"state": "the surface after the step", "is": "a minimum", "lengths_Å": {"Ru105–H116": 1.57}, "bonded_neighbours_Å": {"Ru105": "H116 1.57, O78 1.84, O54 1.91, O4 2.30", "H116": "Ru105 1.57"}, "bader_charges_e": {"Ru105": 1.12, "H116": -0.16}, "gap_eV": {"r²SCAN+rVV10": 0.84, "HSE06-D3(BJ)": 1.62}, "band_edges_from_the_vacuum_eV": {"r²SCAN+rVV10": {"highest_filled": -5.94, "lowest_empty": -5.1}, "HSE06-D3(BJ)": {"highest_filled": -6.56, "lowest_empty": -4.94}}, "dipole_e_Å": 0.57}, {"state": "the leaving gas", "is": "a molecule of C₅H₆", "lengths_Å": {"H117–C106": 1.1}, "bonded_neighbours_Å": {"C106": "H117 1.10, H111 1.10, C110 1.49, C107 1.50", "C107": "H112 1.08, C108 1.35, C106 1.50", "C108": "H113 1.08, C107 1.35, C109 1.46", "C109": "H114 1.08, C110 1.35, C108 1.46", "C110": "H115 1.08, C109 1.35, C106 1.49", "H117": "C106 1.10"}, "bader_charges_e": {"C106": 0.02, "C107": -0.05, "C108": -0.04, "C109": -0.04, "C110": -0.05, "H117": 0.03}, "homo_lumo_gap_eV": {"r²SCAN+rVV10": 4.15, "HSE06-D3(BJ)": 5.0}}, {"state": "the settled product", "bonded_neighbours_Å": {"Ru105": "H116 1.55, O78 1.91, O54 2.00, O4 2.09, O103 2.12", "H116": "Ru105 1.55"}, "bader_charges_e": {"Ru105": 1.15, "H116": -0.09}, "gap_eV": {"r²SCAN+rVV10": 0.73, "HSE06-D3(BJ)": 1.45}, "dipole_e_Å": 0.38}], "positions_Å": {"saddle 2": "Ru105 1.27 7.91 17.16; C106 0.28 7.20 19.28; C107 -0.61 6.65 18.18; C108 -1.17 7.68 17.47; C109 -0.52 8.92 17.83; C110 0.38 8.66 18.90; H111 -0.16 7.02 20.28; H112 -0.89 5.60 18.11; H113 -1.91 7.57 16.70; H114 -0.79 9.89 17.44; H115 0.85 9.41 19.51; H116 2.51 8.47 17.90; H117 1.28 6.73 19.34", "the surface after the step": "O4 -0.47 7.14 14.81; O54 2.34 6.64 16.09; O78 1.72 9.10 15.73; Ru105 0.85 7.73 16.60; H116 1.52 8.00 17.99"}}, {"sort": "scission of its H–H bond across the fragment's bond to the face", "equation": "Ru(C₅H₅)* + H₂ → RuH(C₅H₅)* + H*, with that H on an atom that held the fragment", "reacting_bonds": {"where_the_path's_search_began": "with its hydrogen going to an O atom bonded to one Ru and one W", "bonds_to_form": ["H117–O54", "Ru105–H116"], "bonds_to_break": ["H116–H117"], "bonds_free_to_break_or_stay": ["Ru105–O54"]}, "outcome": "One saddle was found on the path.", "doubts": ["Some of these results are doubtful; see the notes after them."], "values": [{"quantity": "barrier, from the bound molecule to the highest saddle", "eV": {"r²SCAN+rVV10": 1.16, "HSE06-D3(BJ)": 1.08, "optB88-vdW": 1.28, "rev-vdW-DF2": 1.15}, "agreement": "The slab's 4 methods with dispersion span 0.20 eV, or 17% of r²SCAN+rVV10's value."}, {"quantity": "energy of the highest saddle, from the reactants apart", "eV": {"r²SCAN+rVV10": 1.08, "HSE06-D3(BJ)": 0.98, "optB88-vdW": 1.17, "rev-vdW-DF2": 1.07}, "agreement": "The slab's 4 methods with dispersion agree on the sign, and span 0.19 eV, or 18% of r²SCAN+rVV10's value."}, {"quantity": "reaction energy with all the products on the surface, from the reactants apart", "eV": {"r²SCAN+rVV10": 0.83, "HSE06-D3(BJ)": 0.79, "optB88-vdW": 0.87, "rev-vdW-DF2": 0.8}, "agreement": "The slab's 4 methods with dispersion agree on the sign, and span 0.08 eV, or 10% of r²SCAN+rVV10's value."}], "notes": ["HSE06-D3(BJ)'s values are less sure, since the program warned of the surface before the step, the path's start, the saddle and the path's end (dispersion reference change)."], "states": [{"state": "the saddle", "is": "a saddle", "energy_eV": 1.08, "lengths_Å": {"H117–O54": 1.1, "Ru105–H116": 1.68, "H116–H117": 1.29, "Ru105–O54": 2.17}, "angles_deg": {"H116–H117–O54": 147, "Ru105–O54–H117": 62, "H117–H116–Ru105": 79, "O54–Ru105–H116": 72}, "imaginary_wavenumber_per_cm": 765, "bonded_neighbours_Å": {"O54": "H117 1.10, W25 1.85, Ru105 2.17", "Ru105": "H116 1.68, H117 1.92, O78 1.97, O54 2.17, C106 2.13, C110 2.15, C107 2.16, C108 2.20, C109 2.23", "H116": "Ru105 1.68", "H117": "O54 1.10, Ru105 1.92"}, "bader_charges_e": {"O54": -1.11, "Ru105": 0.92, "H116": -0.26, "H117": 0.52, "sum over the atoms from the gas": 0.26}, "gap_eV": {"r²SCAN+rVV10": 0.49, "HSE06-D3(BJ)": 0.96}, "dipole_e_Å": 0.85, "other_bonds_since_the_reactants": "O4–Ru105 parted"}, {"state": "the path's end", "is": "a minimum", "energy_eV": 0.83, "lengths_Å": {"H117–O54": 0.98, "Ru105–H116": 1.6, "H116–H117": 2.32, "Ru105–O54": 2.14}, "bonded_neighbours_Å": {"O54": "H117 0.98, W25 1.95, Ru105 2.14", "Ru105": "H116 1.60, O78 1.94, O54 2.14, C110 2.13, C109 2.17, C106 2.18, C107 2.23, C108 2.28", "H116": "Ru105 1.60", "H117": "O54 0.98"}, "bader_charges_e": {"O54": -1.16, "Ru105": 0.98, "H116": -0.16, "H117": 0.63, "sum over the atoms from the gas": 0.47}, "moments_muB": {"cell": 0.0, "Ru105": 0.38}, "gap_eV": {"r²SCAN+rVV10": 0.09, "HSE06-D3(BJ)": 0.18}, "dipole_e_Å": 1.04, "other_bonds_since_the_reactants": "O4–Ru105 parted"}], "notes_on_the_results": {"doubts": ["A lower electronic state turned up at the path's end, and was relaxed there. The path itself was followed in a higher one."]}}], "rates": {"about": "Rates are by transition-state theory, from each named method's energies on r²SCAN+rVV10's structures, with a value for each temperature. The spread is the range of the methods' logarithms. rev-vdW-DF2 and optB88-vdW are close kin, so their agreement shows little. Gases are ideal, with their translation, rigid rotation, symmetry number and spin. Calculated vibrations are r²SCAN+rVV10's harmonic ones, of the whole molecule and of the surface's light atoms that it engages. A small imaginary one counts as real, and any under 50 cm⁻¹ is raised to that. Estimated vibrations come from a rule of ours, which turns a gas's rigid motions into soft vibrations and is fitted to calculated ones, so their prefactors are only typical ones. On 919 calculated states, most of them outside that fit, it misses the free energy's thermal part by 12% on average (about 13-fold in a rate at 280 °C), and by far more with bulky ligands, so it's shifted to match a like calculated state where there is one. Where H₂ meets a precursor's fragment, the estimate for a top or an added product is instead the median of the like calculated ones, which misses those by 7% on average. Every site is taken to cover 0.2 nm², to match the calculated one, to ignore its neighbours and to trap each molecule that strikes it while it's empty. Desorption follows from that by detailed balance. “At once” marks a constant over kT/h, about 10¹³ s⁻¹, where this theory fails and no spread is given. A reaction's rate is how fast an unreacted site is converted for good, if that were its only reaction. A product can fall back until its by-product leaves, or until a further step uses it up, which is assumed to take a second. Only the time that a site spends unreacted is counted, so a rate can exceed that step's. The rate includes the wait for a molecule, so it can't exceed the collisions, and methods that all reach that limit may still differ on the barrier. Tunnelling, other conformers and a weakly bound molecule's free gliding are left out, so the spread isn't the whole error. These are single steps on an ideal face, and not rates of growth.", "celsius": [150, 250, 350, 450], "gas_pressure_Pa": 10, "log10_collisions_with_a_site_per_second": [5.3, 5.2, 5.2, 5.1], "the_whole_molecule": {"vibrations": "calculated", "entropy_of_adsorption_J_per_mol_K_at_250_C_and_1_bar": -60, "desorption": {"log10_prefactor_per_second_at_250_C": 12.1, "arrhenius_activation_energy_eV_at_250_C": {"optB88-vdW": 0.02, "HSE06-D3(BJ)": 0.01}, "log10_rate_constant_per_second": {"r²SCAN+rVV10": [12.2, 12.2, 12.2, 12.2], "rev-vdW-DF2": [12.2, 12.2, 12.2, 12.1], "optB88-vdW": [11.8, 11.9, 11.9, 11.9], "HSE06-D3(BJ)": [11.9, 12.0, 12.0, 12.0], "spread": [0.4, 0.3, 0.3, 0.3]}}, "log10_share_of_sites_taken_if_it_did_not_react": {"r²SCAN+rVV10": [-7.0, -7.0, -7.0, -7.0], "rev-vdW-DF2": [-6.9, -7.0, -7.0, -7.0], "optB88-vdW": [-6.6, -6.7, -6.8, -6.8], "HSE06-D3(BJ)": [-6.7, -6.8, -6.8, -6.8], "spread": [0.4, 0.3, 0.2, 0.2]}}, "reactions": [{"equation": "Ru(C₅H₅)* + H₂ → RuH* + CpH", "note": "By r²SCAN+rVV10 at 150 °C its product mostly falls back, so its rate rests on the assumed further step, and would be higher if that is quicker.", "vibrations": "calculated and estimated", "over_its_transition_state_from_the_bound_molecule": {"log10_prefactor_per_second_at_250_C": 9.7, "arrhenius_activation_energy_eV_at_250_C": {"r²SCAN+rVV10": 1.07, "rev-vdW-DF2": 1.08, "optB88-vdW": 1.08, "HSE06-D3(BJ)": 1.16}, "log10_rate_constant_per_second": {"r²SCAN+rVV10": [-3.1, -0.6, 1.0, 2.2], "rev-vdW-DF2": [-3.2, -0.7, 0.9, 2.1], "optB88-vdW": [-3.2, -0.8, 0.9, 2.1], "HSE06-D3(BJ)": [-4.2, -1.5, 0.3, 1.6], "spread": [1.1, 0.9, 0.7, 0.6]}}, "log10_reverse_rate_constant_per_second": {"r²SCAN+rVV10": [3.0, 5.1, 6.5, 7.6], "rev-vdW-DF2": [3.7, 5.7, 7.0, 8.0], "optB88-vdW": [4.2, 6.0, 7.3, 8.3], "HSE06-D3(BJ)": [2.6, 4.7, 6.2, 7.4], "spread": [1.6, 1.3, 1.1, 0.9]}, "desorption_of_its_by_product": {"log10_prefactor_per_second_at_250_C": 18.2, "arrhenius_activation_energy_eV_at_250_C": {"r²SCAN+rVV10": 3.32, "rev-vdW-DF2": 3.13, "optB88-vdW": 3.11, "HSE06-D3(BJ)": 3.16}, "log10_rate_constant_per_second": {"r²SCAN+rVV10": [-21.3, -13.8, -8.6, -4.9], "rev-vdW-DF2": [-19.1, -12.0, -7.1, -3.6], "optB88-vdW": [-18.8, -11.7, -6.9, -3.5], "HSE06-D3(BJ)": [-19.5, -12.3, -7.4, -3.8], "spread": [2.5, 2.1, 1.7, 1.4]}}, "log10_rate_of_first_reaching_its_product_per_site_per_second": {"r²SCAN+rVV10": [-10.0, -7.6, -6.0, -4.8], "rev-vdW-DF2": [-10.1, -7.7, -6.1, -4.9], "optB88-vdW": [-9.8, -7.5, -5.9, -4.7], "HSE06-D3(BJ)": [-10.9, -8.3, -6.6, -5.3], "spread": [1.1, 0.8, 0.7, 0.6]}, "log10_rate_per_site_per_second_if_it_were_the_only_reaction": {"r²SCAN+rVV10": [-13.0, -12.7, -12.5, -12.4], "rev-vdW-DF2": [-13.9, -13.4, -13.1, -12.9], "optB88-vdW": [-14.0, -13.5, -13.2, -13.0], "HSE06-D3(BJ)": [-13.4, -13.0, -12.8, -12.6], "spread": [1.0, 0.8, 0.7, 0.6]}}, {"equation": "Ru(C₅H₅)* + H₂ → RuH(C₅H₅)* + H*, with that H on an atom that held the fragment", "note": "By r²SCAN+rVV10 at 150 °C its product mostly falls back, so its rate rests on the assumed further step, and would be higher if that is quicker.", "vibrations": "calculated", "over_its_transition_state_from_the_bound_molecule": {"log10_prefactor_per_second_at_250_C": 9.8, "log10_rate_constant_per_second": {"r²SCAN+rVV10": [-3.5, -0.9, 0.8, 2.0], "rev-vdW-DF2": [-3.4, -0.8, 0.9, 2.1], "optB88-vdW": [-4.9, -2.1, -0.2, 1.2], "HSE06-D3(BJ)": [-2.6, -0.2, 1.4, 2.5], "spread": [2.3, 1.9, 1.6, 1.3]}}, "log10_rate_per_site_per_second_if_it_were_the_only_reaction": {"r²SCAN+rVV10": [-21.9, -19.7, -18.2, -17.2], "rev-vdW-DF2": [-21.6, -19.5, -18.0, -17.0], "optB88-vdW": [-22.4, -20.1, -18.6, -17.5], "HSE06-D3(BJ)": [-21.5, -19.4, -18.0, -16.9], "spread": [0.9, 0.7, 0.6, 0.6]}}]}, "notes_on_the_results": {"doubts": ["D3's coefficients for W switch near these structures, by a step of about 0.13 eV for each such atom, so HSE06-D3(BJ)'s values are less sure."]}, "run_times": ["r²SCAN+rVV10 relaxation, with the learned potential PET-MAD choosing the steps, 14 runs (106 to 117 atoms): 76 to 1,089 s each on 16 vCPUs (AMD EPYC, Intel Xeon).", "r²SCAN+rVV10 single point, with a search for lower electronic states, 34 runs (106 to 117 atoms): 144 to 977 s each on 16 vCPUs (AMD EPYC, Intel Xeon).", "r²SCAN+rVV10 relaxation of a molecule in the DFT code, with the learned potential PET-MAD choosing the steps, 2 runs (2 to 11 atoms): 13 to 57 s each on 8 vCPUs (AMD EPYC, Intel Xeon).", "r²SCAN+rVV10 single point of a molecule in the DFT code, with a search for lower electronic states, 2 runs (2 to 11 atoms): 18 to 50 s each on 8 vCPUs (AMD EPYC).", "search for the step's paths with the learned potential PET-MAD and D3(BJ), 2 runs (117 atoms): 3,405 to 4,544 s each on 16 vCPUs (AMD EPYC).", "first guesses at the step's saddles with the learned potential PET-MAD and D3(BJ), 2 runs (117 atoms): 384 to 386 s each on 16 vCPUs (Intel Xeon).", "searches for saddles and their ends with a learned potential, and not DFT, 6 runs (117 atoms): 17 to 275 s each on one shared H100.", "turning groups about their bonds, with no energies, 2 runs: 2 s each on 4 vCPUs (AMD EPYC).", "checks of the proposed structures with the learned potential PET-MAD and D3(BJ), 2 runs (117 atoms): 304 to 1,016 s each on 8 vCPUs (Intel Xeon).", "r²SCAN+rVV10 search for saddles and their ends in the DFT code, with the learned potential PET-MAD choosing the steps, 4 runs (117 atoms): 3,018 to 8,082 s each on 32 vCPUs (AMD EPYC, Intel Xeon).", "anneals by molecular dynamics, and relaxations with a learned potential, and not DFT, 3 runs (106 to 117 atoms): 43 to 56 s each on one shared H100.", "rev-vdW-DF2 single point of a molecule in the DFT code, with a search for lower electronic states, 2 runs (2 to 11 atoms): 10 to 70 s each on 8 vCPUs (AMD EPYC, Intel Xeon).", "optB88-vdW single point of a molecule in the DFT code, with a search for lower electronic states, 2 runs (2 to 11 atoms): 10 to 75 s each on 8 vCPUs (AMD EPYC, Intel Xeon).", "HSE06-D3(BJ) single point of a molecule in the DFT code, with a search for lower electronic states, 2 runs (2 to 11 atoms): 9 to 94 s each on 8 vCPUs (AMD EPYC, Intel Xeon).", "rev-vdW-DF2 single point, with a search for lower electronic states, 3 runs (106 to 115 atoms): 45 to 197 s each on 16 vCPUs (AMD EPYC, Intel Xeon).", "optB88-vdW single point, with a search for lower electronic states, 3 runs (106 to 115 atoms): 72 to 339 s each on 16 vCPUs (AMD EPYC, Intel Xeon).", "HSE06-D3(BJ) single point, with a search for lower electronic states, 3 runs (106 to 115 atoms): 387 to 976 s each on 16 vCPUs (AMD EPYC, Intel Xeon).", "rev-vdW-DF2 single points on 3 structures in the DFT code, with a search for lower electronic states (117 atoms): 804 s on 16 vCPUs (Intel Xeon).", "optB88-vdW single points on 3 structures in the DFT code, with a search for lower electronic states (117 atoms): 667 s on 16 vCPUs (Intel Xeon).", "HSE06-D3(BJ) single points on 3 structures in the DFT code, with a search for lower electronic states (117 atoms): 2,713 s on 16 vCPUs (Intel Xeon).", "rev-vdW-DF2 single points on 5 structures in the DFT code, with a search for lower electronic states (117 atoms): 503 s on 16 vCPUs (Intel Xeon).", "optB88-vdW single points on 5 structures in the DFT code, with a search for lower electronic states (117 atoms): 314 s on 16 vCPUs (AMD EPYC).", "HSE06-D3(BJ) single points on 5 structures in the DFT code, with a search for lower electronic states (117 atoms): 9,807 s on 16 vCPUs (Intel Xeon).", "rev-vdW-DF2 single points on 4 structures in the DFT code, with a search for lower electronic states (117 atoms): 285 s on 16 vCPUs (AMD EPYC).", "optB88-vdW single points on 4 structures in the DFT code, with a search for lower electronic states (117 atoms): 330 s on 16 vCPUs (AMD EPYC).", "HSE06-D3(BJ) single points on 4 structures in the DFT code, with a search for lower electronic states (117 atoms): 1,563 s on 16 vCPUs (AMD EPYC).", "r²SCAN+rVV10 force constants by finite differences in the DFT code, 5 runs (115 to 117 atoms): 73 to 1,784 s each on 16 vCPUs (AMD EPYC, Intel Xeon).", "r²SCAN+rVV10 force constants by finite differences in the DFT code (2 atoms): 25 s on 8 vCPUs (AMD EPYC)."]}